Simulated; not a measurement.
{"formula": "Pd5Au5In2", "space_group": "C2/m", "property": "relaxed structure and formation energy", "method": {"name": "r²SCAN", "program": "dft", "known_error": "On alloys and other crystals with few anions or none in our tests, it missed measured formation enthalpies by 0.05 eV per atom and volumes by 1.5% on average. Its competing phases and elements may have used any of our builds. Put on one zero, their energies agreed within 0.13 meV per atom in nine of ten, but about one magnetic run in fifty ended in another state."}, "notes": ["A learned potential took the relaxation's first steps, and DFT finished it. No distortion of lower symmetry was looked for, except any that an order of spins or orbitals brings, so the crystal may be unstable against one.", "The values with spin–orbit coupling rest on a further run, with no atom moved. All the others leave it out.", "The hull is built from a list of measured and predicted phases of these elements, in the same method. Most of those were relaxed by a learned potential and then loosely by DFT, which in a few left the potential's cell as it was.", "In our tests the cohesive energies of 22 transition metals missed by 0.4 eV per atom on average, and a compound carries its elements' errors in proportion.", "The states at the Fermi level are averaged over about 0.1 eV.", "A label such as Pd1 counts that element's sites, in the structure's order.", "The formation energy is relative to fcc Pd (ferromagnetic in r²SCAN, unlike the real metal; the moments lower that metal by about 10 meV per Pd atom), fcc Au and tetragonal In.", "Our list of phases has no other structure of this formula, so none was compared."], "values": {"formation_energy_eV_per_atom": -0.318, "energy_above_hull_meV_per_atom": 31, "cohesive_energy_eV_per_atom": 3.85, "band_gap_eV": 0.0, "states_at_fermi_level_per_eV_per_atom": 0.33, "unenhanced_sommerfeld_coefficient_mJ_per_K2_per_mol_of_atoms": 0.78, "density_g_per_cm3": 14.47, "volume_Å3_per_atom": 16.71, "magnetic_order": "none", "formation_energy_with_spin_orbit_eV_per_atom": -0.321, "band_gap_with_spin_orbit_eV": 0.0, "states_at_fermi_level_with_spin_orbit_per_eV_per_atom": 0.34, "dimensions_of_bonding": 3, "is_polar": false, "nearest_neighbours_Å": {"Pd–In": 2.8, "Pd–Au": 2.83}, "neighbours": {"Pd1": "6 Au (4 at 2.87 and 2 at 2.89 Å), 4 In at 2.88 Å and 2 Pd at 2.90 Å [cuboctahedron]", "Pd2": "2 In at 2.83 Å, 7 Au (2 at 2.84, 2 at 2.85 and 3 at 2.89 Å) and 3 Pd (1 at 2.85, 1 at 2.90 and 1 at 2.94 Å) [cuboctahedron]", "Pd3": "3 In (2 at 2.80 and 1 at 2.87 Å), 5 Au (2 at 2.83, 2 at 2.87 and 1 at 2.89 Å) and 4 Pd (1 at 2.85, 2 at 2.88 and 1 at 2.94 Å) [cuboctahedron]", "Au1": "8 Pd (4 at 2.85 and 4 at 2.87 Å), 2 Au at 2.85 Å and 2 In at 2.86 Å [cuboctahedron]", "Au2": "6 Pd (2 at 2.83 and 4 at 2.89 Å), 4 Au (1 at 2.85, 2 at 2.87 and 1 at 2.94 Å) and 2 In at 2.89 Å [cuboctahedron]", "Au3": "5 Pd (2 at 2.84, 2 at 2.87 and 1 at 2.89 Å), 5 Au (4 at 2.87 and 1 at 2.94 Å) and 2 In at 2.88 and 2.98 Å [cuboctahedron]", "In": "7 Pd at 2.80 to 2.88 Å and 5 Au at 2.86 to 2.98 Å [cuboctahedron]"}, "shortest_distances_of_other_pairs_Å": {"In–In": 3.99}, "lowest_mixture_of_other_formulas": [{"formula": "Pd2AuIn", "space_group": "P4/mmm", "share_of_atoms": 0.667, "formation_energy_eV_per_atom": -0.478, "structure_is_from": "OQMD"}, {"formula": "PdAu3", "space_group": "I4/mmm", "share_of_atoms": 0.333, "formation_energy_eV_per_atom": -0.092, "structure_is_from": "the Materials Project"}], "energy_above_that_mixture_meV_per_atom": 31}, "structure": {"cell": {"a": 12.392, "b": 3.988, "c": 9.166, "beta": 117.73}, "sites": [["Pd", "2a", 0, 0, 0], ["Pd", "4i", 0.0817, 0, 0.7503], ["Pd", "4i", 0.1657, 0, 0.4987], ["Au", "2d", 0, 0.5, 0.5], ["Au", "4i", 0.2511, 0, 0.2541], ["Au", "4i", 0.3335, 0, 0.0005], ["In", "4i", 0.4174, 0, 0.7438]], "relaxed_in": "r²SCAN", "before_relaxation": {"source": "a calculated one from the Alexandria database", "space_group": "C2/m", "cell": {"a": 12.567, "b": 4.002, "c": 9.24, "beta": 117.35}, "sites": [["Pd", "2a", 0, 0, 0], ["Pd", "4i", 0.0816, 0, 0.7499], ["Pd", "4i", 0.1657, 0, 0.4983], ["Au", "2d", 0, 0.5, 0.5], ["Au", "4i", 0.2518, 0, 0.2545], ["Au", "4i", 0.3332, 0, 0.0003], ["In", "4i", 0.4178, 0, 0.7448]]}}, "notes_on_the_results": {"notes": ["The relaxed crystal is itself among the listed phases, one from Alexandria.", "No lower state came from starting with parallel spins."]}, "run_times": {"relaxation_and_ground_state": ["The learned potential PET-MAD, first guess at the structure, which DFT may not use (12 atoms): 9 s on 4 vCPUs (Intel Xeon).", "r²SCAN single point, 2 runs (12 atoms): 17 s (144 k-points, light settings) and 20 s (48 k-points, spin-polarised) on 4 vCPUs (AMD EPYC).", "r²SCAN single point, 3 runs (12 atoms): from 11 s (144 k-points, spin-polarised, light settings) to 16 s (432 k-points) on 16 vCPUs (AMD EPYC), summing to 39 s.", "r²SCAN relaxation, 2 runs (12 atoms): 17 s (200 k-points, 7 steps) and 27 s (432 k-points, 4 steps) on 16 vCPUs (AMD EPYC).", "r²SCAN single point with band energies (12 atoms, 240 k-points, bands at 314 k-points): 28 s on 16 vCPUs (AMD EPYC).", "r²SCAN single point with density of states (12 atoms, 108 k-points, 864-point k-mesh for the density of states): 16 s on 16 vCPUs (AMD EPYC).", "r²SCAN+SOC single point with density of states (12 atoms, 108 k-points, 864-point k-mesh for the density of states): 61 s on 16 vCPUs (AMD EPYC).", "Together these used 53 vCPU-minutes."]}}